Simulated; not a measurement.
{"formula": "MnFe14Ga", "space_group": "Cmmm", "property": "magnetocrystalline anisotropy and orbital moments", "method": {"name": "r²SCAN with spin–orbit coupling, in the projected form, by second variation, summed by tetrahedra, without the spins' canting", "program": "dft", "known_error": "On 20 ferromagnetic metals in our tests, given their measured structures and orders, it had the measured easy direction for 16 and the anisotropy constant within a factor of two for 10, but another order can reverse its sign. r²SCAN has no unique form for spins that can tilt. On 60 random magnets with small cells, in the DFT code but with smearing, older PAW data and coarser k-meshes, the spin–orbit part in its multicollinear form, which we trust less, differed from the projected form's by a median of 21%, and had the other sign for 6."}, "notes": ["The anisotropy field is 2K/M, the magnetic hardness is √(K/μ₀M²), and the bound on the energy product is for a coercivity as large as that field.", "The anisotropy is for 0 K, and includes the dipolar energy. We haven't tested the orbital moments against measurements.", "An element's sites are numbered as they come in the structure.", "The remaining notes are on the crystal's structure and ground state.", "r²SCAN puts the magnetic metals Cr, Fe and Co too low in energy beside many of their compounds, so one that has been made can seem unstable, most of all where that element is among its competing phases.", "r²SCAN can give a metal moments that are too large, or that the real one lacks, and can choose the wrong order."], "values": {"anisotropy_constant_MJ_per_m3": 0.31, "anisotropy_energy_meV_per_magnetic_atom": 0.025, "easy_axis": "b", "hard_axis": "a", "direction_is_clear_of_the_k_point_error": true, "anisotropy_field_T": 0.32, "magnetic_hardness_parameter": 0.26, "bound_on_the_energy_product_kJ_per_m3": 536, "spin_magnetisation_T": 2.4, "orbital_moments_μB": {"spins along b": {"Mn": 0.0, "Fe1": 0.045, "Fe2": 0.048, "Fe3": 0.048, "Fe4": 0.046, "Fe5": 0.046, "Fe6": 0.047}, "spins along c": {"Mn": 0.003, "Fe1": 0.043, "Fe2": 0.045, "Fe3": 0.045, "Fe4": 0.046, "Fe5": 0.046, "Fe6": 0.048}}}, "structure": {"cell": {"a": 5.783, "b": 8.156, "c": 8.11}, "sites": [["Mn", "2a", 0, 0, 0], ["Fe", "2c", 0.5, 0, 0.5], ["Fe", "2d", 0, 0, 0.5], ["Fe", "4e", 0.25, 0.25, 0], ["Fe", "4f", 0.25, 0.25, 0.5], ["Fe", "8n", 0, 0.2484, 0.2476], ["Fe", "8o", 0.2501, 0, 0.2579], ["Ga", "2b", 0.5, 0, 0]], "relaxed_in": "r²SCAN", "starting_structure": "a calculated one from the Alexandria database"}, "ground_state": {"method": "r²SCAN", "program": "dft", "energy_above_hull_meV_per_atom": 37, "magnetic_order": "ferromagnetic"}, "notes_on_the_results": {"notes": ["Spin–orbit coupling is added to the collinear state by second variation. In r²SCAN the spin moments within atomic spheres are Mn 3.15, Fe1 2.74, Fe2 2.72, Fe3 2.56, Fe4 2.87, Fe5 2.77, Fe6 2.77, Ga −0.14 μB. The magnetic atoms are taken to be those of Mn, Fe1, Fe2, Fe3, Fe4, Fe5 and Fe6.", "The easiest direction is b. Spins along c cost 0.0247 meV per magnetic atom more, and along a, the hardest, 0.0335. The barrier between the first two is K = 0.310 MJ/m³, to within about 0.026 from the k-points and how they are summed.", "In meV per magnetic atom, the energy along c less that along b is made of +0.0202 from spin–orbit coupling in second variation with smearing, +0.0042 from removing the smearing and +0.0003 from the dipolar fields between the atoms (without a sample's shape). Half the change in each element's spin–orbit energy is Mn −0.0042, Fe +0.0245, Ga −0.0005. That splits what two elements cause together equally between them, and would add up to the first part if second order were exact.", "Orbital moments are means over a site's atoms, projected on orthogonalised (Löwdin) atomic orbitals, in second variation, and positive where parallel to the atom's spin.", "The dipolar part is summed over the spin density of the run without spin–orbit coupling. It leaves out each atom's field on itself, taking an atom to be all the points that lie nearest to it. With touching spheres as the atoms, it would be +0.0001 meV per magnetic atom, in place of +0.0003.", "In its projected form, r²SCAN sees the spin density only along the direction that is being tested, so a tilt of the spins away from that direction has no exchange field. Symmetry lets the spins cant when they lie along some of these directions. The projected form leaves out the energy of that canting, which can exceed the whole anisotropy, and reverse its sign.", "The finest k-mesh has 2,048 points. The directions' energies are summed on it by tetrahedra, which have no smearing but converge more slowly with the k-mesh. The density, the spin and orbital moments and the elements' shares have a Gaussian smearing of 0.1 eV. The PAW data and the cutoff, of 561 eV, are the defaults of the DFT code."]}, "run_times": {"this_property": ["r²SCAN single point (16 atoms, 256 k-points, spin-polarised): 31 s on 8 vCPUs (Intel Xeon).", "NumPy and SciPy, dipolar sum over the spin density: 5 s on 8 vCPUs (Intel Xeon).", "r²SCAN single point with force-theorem magnetic anisotropy, continued from the converged state (16 atoms, 256 k-points, 2,048-point k-mesh for the non-self-consistent bands, spin-polarised): 6.4 min on 8 vCPUs (Intel Xeon).", "Together these used 56 vCPU-minutes."]}}